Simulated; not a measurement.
{"formula": "Ta3Te4S2", "space_group": "P3m1", "property": "relaxed structure and formation energy", "method": {"name": "r²SCAN+rVV10", "program": "dft", "known_error": "On layered crystals in our tests, it missed measured formation enthalpies by 0.08 eV per atom and volumes by 1.9% on average. Its competing phases and elements may have used any of our builds. Put on one zero, their energies agreed within 0.13 meV per atom in nine of ten, but about one magnetic run in fifty ended in another state."}, "notes": ["A learned potential took the relaxation's first steps, and DFT finished it. No distortion of lower symmetry was looked for, except any that an order of spins or orbitals brings, so the crystal may be unstable against one.", "The values with spin–orbit coupling rest on a further run, with no atom moved and the spins started along c. All the others leave it out.", "The hull is built from a list of measured and predicted phases of these elements, in the same method. Most of those were relaxed by a learned potential and then loosely by DFT, which in a few left the potential's cell as it was.", "In our tests the cohesive energies of 22 transition metals missed by 0.4 eV per atom on average, and a compound carries its elements' errors in proportion.", "The states at the Fermi level are averaged over about 0.1 eV.", "A label such as Ta1 counts that element's sites, in the structure's order.", "The formation energy is relative to bcc Ta, trigonal Te and orthorhombic S₈.", "Our list of phases has no other structure of this formula, so none was compared.", "The magnetic orders were compared without spin–orbit coupling, which is strong on Ta, and can change which is lowest.", "r²SCAN+rVV10 can give a metal moments that are too large, or that the real one lacks, and can choose the wrong order."], "caution": "Some of these results are doubtful; see the notes after them.", "structure": {"cell": {"a": 3.544, "c": 20.932}, "sites": [["Ta", "1a", 0, 0, 0], ["Ta", "1a", 0, 0, 0.3425], ["Ta", "1b", "1/3", "2/3", 0.6575], ["Te", "1a", 0, 0, 0.568], ["Te", "1a", 0, 0, 0.747], ["Te", "1b", "1/3", "2/3", 0.0896], ["Te", "1b", "1/3", "2/3", 0.9106], ["S", "1b", "1/3", "2/3", 0.2713], ["S", "1b", "1/3", "2/3", 0.414]], "relaxed_in": "r²SCAN+rVV10", "before_relaxation": {"source": "a calculated one from the Alexandria database", "space_group": "P3m1", "cell": {"a": 3.544, "c": 22.102}, "sites": [["Ta", "1a", 0, 0, 0], ["Ta", "1a", 0, 0, 0.3455], ["Ta", "1b", "1/3", "2/3", 0.6632], ["Te", "1a", 0, 0, 0.5767], ["Te", "1a", 0, 0, 0.7491], ["Te", "1b", "1/3", "2/3", 0.0865], ["Te", "1b", "1/3", "2/3", 0.9141], ["S", "1b", "1/3", "2/3", 0.2775], ["S", "1b", "1/3", "2/3", 0.4137]]}}, "values": {"formation_energy_eV_per_atom": -0.599, "energy_above_hull_meV_per_atom": 113, "cohesive_energy_eV_per_atom": 5.18, "band_gap_eV": 0.0, "states_at_fermi_level_per_eV_per_atom": 0.55, "unenhanced_sommerfeld_coefficient_mJ_per_K2_per_mol_of_atoms": 1.3, "density_g_per_cm3": 8.15, "volume_Å3_per_atom": 25.3, "magnetic_order": "ferromagnetic", "kind_of_order_is_decided_in_this_method": false, "net_moment_μB_per_formula_unit": 2.11, "formation_energy_with_spin_orbit_eV_per_atom": -0.598, "band_gap_with_spin_orbit_eV": 0.0, "states_at_fermi_level_with_spin_orbit_per_eV_per_atom": 0.77, "dimensions_of_bonding": 2, "is_polar": true, "nearest_neighbours_Å": {"Ta–S": 2.53, "Ta–Te": 2.77}, "neighbours": {"Ta1 and Ta3": "6 Te at 2.77 Å and 6 Ta at 3.54 Å [TaTe₆ trigonal prism]", "Ta2": "6 S (3 at 2.53 and 3 at 2.54 Å) and 6 Ta at 3.54 Å [TaS₆ trigonal prism]", "Te1, Te2, Te3 and Te4": "3 Ta at 2.77 Å", "S1 and S2": "3 Ta at 2.53 to 2.54 Å"}, "lowest_mixture_of_other_formulas": [{"formula": "TaTe2", "space_group": "C2/m", "share_of_atoms": 0.533, "formation_energy_eV_per_atom": -0.428, "structure_is_from": "the Materials Project"}, {"formula": "Ta3S5", "space_group": "P1", "share_of_atoms": 0.356, "formation_energy_eV_per_atom": -1.266, "structure_is_by_analogy": true}, {"formula": "TaTe4", "space_group": "P4/ncc", "share_of_atoms": 0.111, "formation_energy_eV_per_atom": -0.297, "structure_is_from": "the Materials Project"}], "energy_above_that_mixture_meV_per_atom": 113}, "notes_on_the_results": {"notes": ["Another state ties with parallel spins, which are shown by convention.", "Through their 6 Te, Ta1 and Ta3 each share edges with 6 Ta. Through its 6 S, Ta2 shares edges with 6 Ta.", "The strongest bonds, judged by their lengths, form layers, and the shortest contact between those is Te–S at 3.80 Å.", "The magnetic order is undecided, since the lowest states are too close to rank with confidence.", "Spin–orbit coupling's change in the states at the Fermi level is so large that it may come from a sharp peak in the density of states, and is then unreliable.", "Spin–orbit coupling takes its largest spin moment from 0.36 to 0.23 μB."]}, "run_times": {"relaxation_and_ground_state": ["The learned potential PET-MAD, first guess at the structure, which DFT may not use (9 atoms): 11 s on 4 vCPUs (Intel Xeon).", "r²SCAN+rVV10 single point, 6 runs (9 atoms): from 14 s (200 k-points, light settings) to 29 s (200 k-points, spin-polarised, light settings) on 4 vCPUs (Intel Xeon), summing to 2.6 min.", "r²SCAN+rVV10 single point, 14 runs (spin-polarised, light settings): from 14 s (18 atoms, 100 k-points) to 4.0 min (36 atoms, 72 k-points) on 16 vCPUs, summing to 10 min.", "r²SCAN+rVV10 relaxation, 5 runs (spin-polarised): from 24 s (9 atoms, 450 k-points, 2 steps) to 89 s (9 atoms, 450 k-points, 4 steps) on 16 vCPUs (Intel Xeon), summing to 5.1 min.", "r²SCAN+rVV10 single point with band energies (9 atoms, 450 k-points, bands at 122 k-points, spin-polarised): 55 s on 16 vCPUs (Intel Xeon).", "r²SCAN+rVV10 single point with density of states (9 atoms, 144 k-points, 1,152-point k-mesh for the density of states, spin-polarised): 34 s on 16 vCPUs (Intel Xeon).", "r²SCAN+rVV10+SOC single point with density of states (9 atoms, 144 k-points, 1,152-point k-mesh for the density of states): 82 s on 16 vCPUs (Intel Xeon).", "Together these used 5.1 vCPU-hours."]}}